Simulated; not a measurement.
{"formula": "CrRhSnO6", "space_group": "P4_2nm", "property": "band gap", "method": {"name": "HSE06, without phonons or spin–orbit coupling", "program": "dft", "known_error": "In our tests on 44 magnetic insulators of 3d metals, HSE06 missed the measured gap, mostly an edge of absorption, by 0.7 eV on average, and was usually too wide."}, "notes": ["Those differ slightly, which adds to the error of any difference between the runs, and can by itself fail a check.", "HSE06 with spin–orbit coupling isn't set up here for magnets.", "Spin–orbit coupling, which is left out, may change this gap.", "An atomic sphere holds only a third to three quarters of a 4d or 5d ion's spin.", "The remaining notes are on the crystal's structure and ground state.", "The magnetic orders were compared without spin–orbit coupling, which is strong on Rh, and can change which is lowest.", "r²SCAN+U can choose the wrong magnetic order, or give one to a crystal that really has none."], "caution": "Some of these results are doubtful; see the notes after them.", "structure": {"cell": {"a": 4.561, "c": 9.278}, "sites": [["Cr", "2a", 0, 0, 0], ["Rh", "2a", 0, 0, 0.335], ["Sn", "2a", 0, 0, 0.6681], ["O", "4c", 0.1853, 0.1853, 0.1645], ["O", "4c", 0.2015, 0.2015, 0.4964], ["O", "4c", 0.1981, 0.1981, 0.8411]], "relaxed_in": "r²SCAN+U (U = 1 eV on Cr)", "starting_structure": "a calculated one from the Alexandria database"}, "values": {"band_gap_eV": 0.18, "gap_type": "direct", "valence_top_at": "Γ", "conduction_bottom_at": "Γ", "least_direct_gap_eV": 0.18, "band_gap_with_spin_orbit_eV": null, "sizes_of_the_largest_moments_within_atomic_spheres_μB": {"Cr": 1.85, "Rh": 0.55, "O": 0.12}}, "ground_state": {"method": "r²SCAN+U", "program": "dft", "energy_above_hull_meV_per_atom": 67, "band_gap_eV": 0.0, "band_gap_with_spin_orbit_eV": 0.0, "magnetic_order": "ferrimagnetic"}, "notes_on_the_results": {"notes": ["Both edges belong to the majority spin.", "HSE06 can hold up moments and open a false gap in a compound of a 4d or 5d metal that is really a metal, as many ruthenates and molybdates are.", "The remaining notes are on the crystal's structure and ground state.", "The crystal comes out as a metal with its U, which suits insulators: a U favours moments, and an order of charges or orbitals that would open a gap can be missed."]}, "run_times": {"this_property": ["HSE06 single point with band energies, 3 runs (18 atoms, 72 k-points, spin-polarised): from 1.8 min (bands at 3 k-points) to 2.1 min (bands at 7 k-points) on 16 vCPUs (AMD EPYC), summing to 6.0 min.", "PBEsol+U single point, 6 runs (18 atoms, 16 k-points, spin-polarised): 10 to 17 s each on 4 vCPUs (AMD EPYC), summing to 82 s.", "PBEsol+U search for the lowest filling of the orbitals (18 atoms, 16 k-points, spin-polarised, light settings): 18 s on 4 vCPUs (AMD EPYC).", "HSE06 single point with band energies (18 atoms, 72 k-points, bands at 7 k-points, spin-polarised): 6.0 min on 16 vCPUs (AMD EPYC).", "Together these used 3.3 vCPU-hours."]}}